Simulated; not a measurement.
{"material": "monolayer SnS on graphite", "family": "contacts to monolayer semiconductors", "design": {"channel": "SnS", "contact": "graphite", "face": null}, "system": "monolayer SnS on graphite", "channel": "SnS", "contact": "graphite", "contact_structure": "Bernal", "contact_face": "(0001)", "method": "One unstrained sheet on a slab of the contact, relaxed in r²SCAN+rVV10 by our DFT code, with 0.1 eV of Gaussian smearing, from a structure that the learned potential PET-MAD had chosen and relaxed. The free sheet's HSE06 band edges, with spin–orbit shifts from r²SCAN in VASP, are placed by the electrostatic potential at the sheet's innermost atoms. The values are the cells' weighted mean.", "check_against_measurements": {"summary": "Against published spectra of 18 monolayers on clean conductors (such as those of Bruix et al.), hole barriers were 0.20 eV off (root mean square, and 0.64 at worst), and the change from one channel to another 0.13 eV off, while three monolayer transistors' electron barriers (Xing et al. and Liu et al.) were 0.16 to 0.63 eV under the calculated ones. The change from one contact to another is much less sure: in those spectra it was 0.23 eV off, no better than predicting no change (0.20), and in devices, mostly of thicker flakes that were calculated as one sheet, it was 0.34 eV off against 0.42, a gain that rests on one laboratory's series, with only 5 of 14 large calculated changes measured at half their size or more. One more measured contact gave no result, as its relaxation didn't settle. A later comparison, with one spectrum each of MoSSe, WSSe, PtTe₂, phosphorene, arsenene and PbI₂ (such as that of Sakano et al.), was worse: their hole barriers were 0.38 eV off (0.73 for phosphorene), and a change of channel 0.41 eV, against 0.73 for predicting none. Beyond those, only the dichalcogenides of Mo and W, PtSe₂, InSe and GaSe were compared. The other properties, the metallic compounds and most of the other contacts weren't.", "properties": {"electron barrier": {"bar": "missed, with an error of 0.23 eV in a change of contact in spectra, against 0.20 for predicting no change, though it met the bar in devices and, over all the spectra, for a change of channel", "least_change_taken_as_resolved": "0.45 eV"}, "hole barrier": {"bar": "missed, with an error of 0.23 eV in a change of contact in spectra, against 0.20 for predicting no change, though it met the bar in devices and, over all the spectra, for a change of channel", "least_change_taken_as_resolved": "0.45 eV"}}, "failed": {"a barrier's change between two contacts, against spectra": "an error in a change of 0.23 eV, against a bar of 0.40 and 0.20 for predicting no change, though it beat that against devices"}}, "limits": "This is an ideal, clean and static contact to an undoped sheet, unlike a metal that is evaporated straight onto one. The free sheet's edges are moved rigidly, which leaves out the contact's screening of the gap and the mixing of their states. Barriers read from transistors can be far lower. Only pure Fe, Co and Ni have spin, and no charge density wave is looked for. The sheet can shift one thin slab's work function by up to about 0.3 eV.", "definitions": "The electron barrier is the sheet's conduction edge less the Fermi level, and the hole barrier the Fermi level less its valence edge. The spacing is between the two facing planes of atoms. The work of separation parts the two without letting either relax.", "free_sheet": {"structure": "puckered", "lattice_A": [3.959, 4.351], "ionisation_energy_eV": 5.134, "electron_affinity_eV": 2.996}, "values": {"electron_barrier_eV": 1.789, "hole_barrier_eV": 0.349, "work_function_of_slab_underside_eV": 4.528, "vacuum_level_change_on_adding_sheet_eV": 0.259, "rigid_work_of_separation_J_per_m2": 0.293, "spacing_between_outer_planes_A": 3.461}, "cells": [{"contact_thickness": "3 layers", "contact_strains": [0.0262, 0.0231], "area_A2": 120.58, "weight": 1, "values": {"electron_barrier_eV": 1.789, "hole_barrier_eV": 0.349, "work_function_of_slab_underside_eV": 4.528, "vacuum_level_change_on_adding_sheet_eV": 0.259, "rigid_work_of_separation_J_per_m2": 0.293, "spacing_between_outer_planes_A": 3.461}, "largest_force_eV_per_A": 0.027, "structure_from_learned_potential": {"cell_A": [[0.0, 4.351, 0.0], [-27.715, 0.0, 0.0], [0.0, 0.0, 27.625]], "symbols": ["Sn", "Sn", "S", "S", "Sn", "Sn", "S", "S", "Sn", "Sn", "S", "S", "Sn", "Sn", "S", "S", "Sn", "Sn", "S", "S", "Sn", "Sn", "S", "S", "Sn", "Sn", "S", "S", "C", "C", "C", "C", "C", "C", "C", "C", "C", "C", "C", "C", "C", "C", "C", "C", "C", "C", "C", "C", "C", "C", "C", "C", "C", "C", "C", "C", "C", "C", "C", "C", "C", "C", "C", "C", "C", "C", "C", "C", "C", "C", "C", "C", "C", "C", "C", "C", "C", "C", "C", "C", "C", "C", "C", "C", "C", "C", "C", "C", "C", "C", "C", "C", "C", "C", "C", "C", "C", "C", "C", "C", "C", "C", "C", "C", "C", "C", "C", "C", "C", "C", "C", "C", "C", "C", "C", "C", "C", "C", "C", "C", "C", "C", "C", "C", "C", "C", "C", "C", "C", "C", "C", "C", "C", "C", "C", "C", "C", "C", "C", "C", "C", "C", "C", "C", "C", "C", "C", "C", "C", "C", "C", "C", "C", "C", "C", "C", "C", "C", "C", "C"], "positions_A": [[-31.114, 5.514, 17.763], [-29.14, 7.71, 20.617], [-31.121, 5.934, 20.299], [-29.137, 8.09, 18.063], [-27.161, 5.512, 17.755], [-25.181, 7.714, 20.622], [-27.158, 5.935, 20.295], [-25.177, 8.099, 18.069], [-23.192, 5.512, 17.756], [-21.224, 7.71, 20.62], [-23.2, 5.934, 20.296], [-21.218, 8.089, 18.066], [-19.24, 5.512, 17.766], [-17.258, 7.71, 20.616], [-19.238, 5.933, 20.303], [-17.258, 8.094, 18.062], [-15.274, 5.507, 17.738], [-13.308, 7.703, 20.625], [-15.281, 5.932, 20.283], [-13.302, 8.087, 18.072], [-11.32, 5.505, 17.778], [-9.34, 7.706, 20.624], [-11.32, 5.927, 20.313], [-9.339, 8.09, 18.071], [-7.366, 5.512, 17.735], [-5.39, 7.713, 20.613], [-7.361, 5.934, 20.28], [-5.385, 8.097, 18.059], [-1.24, 2.166, 14.336], [0.021, -0.01, 14.335], [-3.759, 2.167, 14.322], [-2.499, -0.01, 14.331], [-6.278, 2.166, 14.331], [-5.018, -0.01, 14.326], [-8.799, 2.166, 14.331], [-7.538, -0.01, 14.336], [-11.318, 2.167, 14.314], [-10.058, -0.009, 14.322], [-13.837, 2.167, 14.33], [-12.578, -0.009, 14.322], [-16.358, 2.166, 14.331], [-15.098, -0.01, 14.336], [-18.876, 2.167, 14.323], [-17.617, -0.009, 14.326], [-21.396, 2.166, 14.336], [-20.136, -0.01, 14.332], [-23.917, 2.166, 14.325], [-22.656, -0.01, 14.334], [-26.434, 2.167, 14.325], [-25.175, -0.009, 14.324], [0.02, 2.891, 14.334], [-26.434, 0.715, 14.326], [-2.499, 2.89, 14.331], [-1.239, 0.715, 14.337], [-5.018, 2.891, 14.325], [-3.759, 0.715, 14.323], [-7.538, 2.891, 14.336], [-6.278, 0.715, 14.332], [-10.059, 2.891, 14.322], [-8.799, 0.716, 14.332], [-12.578, 2.891, 14.322], [-11.318, 0.716, 14.315], [-15.098, 2.891, 14.336], [-13.837, 0.716, 14.332], [-17.618, 2.891, 14.326], [-16.358, 0.715, 14.332], [-20.137, 2.891, 14.331], [-18.876, 0.715, 14.324], [-22.656, 2.89, 14.334], [-21.396, 0.715, 14.337], [-25.176, 2.891, 14.323], [-23.916, 0.715, 14.326], [-1.26, 2.175, 10.756], [0.0, 0.0, 10.756], [-3.779, 2.175, 10.756], [-2.52, 0.0, 10.756], [-6.299, 2.175, 10.756], [-5.039, 0.0, 10.756], [-8.818, 2.175, 10.756], [-7.559, 0.0, 10.756], [-11.338, 2.175, 10.756], [-10.078, 0.0, 10.756], [-13.858, 2.175, 10.756], [-12.598, 0.0, 10.756], [-16.377, 2.175, 10.756], [-15.117, 0.0, 10.756], [-18.897, 2.175, 10.756], [-17.637, 0.0, 10.756], [-21.416, 2.175, 10.756], [-20.157, 0.0, 10.756], [-23.936, 2.175, 10.756], [-22.676, 0.0, 10.756], [-26.456, 2.175, 10.756], [-25.196, 0.0, 10.756], [-27.715, 1.45, 10.756], [-26.456, 3.626, 10.756], [-2.52, 1.45, 10.756], [-1.26, 3.626, 10.756], [-5.039, 1.45, 10.756], [-3.779, 3.626, 10.756], [-7.559, 1.45, 10.756], [-6.299, 3.626, 10.756], [-10.078, 1.45, 10.756], [-8.818, 3.626, 10.756], [-12.598, 1.45, 10.756], [-11.338, 3.626, 10.756], [-15.117, 1.45, 10.756], [-13.858, 3.626, 10.756], [-17.637, 1.45, 10.756], [-16.377, 3.626, 10.756], [-20.157, 1.45, 10.756], [-18.897, 3.626, 10.756], [-22.676, 1.45, 10.756], [-21.416, 3.626, 10.756], [-25.196, 1.45, 10.756], [-23.936, 3.626, 10.756], [-1.26, 2.175, 7.0], [0.0, 0.0, 7.0], [-3.779, 2.175, 7.0], [-2.52, 0.0, 7.0], [-6.299, 2.175, 7.0], [-5.039, 0.0, 7.0], [-8.818, 2.175, 7.0], [-7.559, 0.0, 7.0], [-11.338, 2.175, 7.0], [-10.078, 0.0, 7.0], [-13.858, 2.175, 7.0], [-12.598, 0.0, 7.0], [-16.377, 2.175, 7.0], [-15.117, 0.0, 7.0], [-18.897, 2.175, 7.0], [-17.637, 0.0, 7.0], [-21.416, 2.175, 7.0], [-20.157, 0.0, 7.0], [-23.936, 2.175, 7.0], [-22.676, 0.0, 7.0], [-26.456, 2.175, 7.0], [-25.196, 0.0, 7.0], [0.0, 2.9, 7.0], [-26.456, 0.725, 7.0], [-2.52, 2.9, 7.0], [-1.26, 0.725, 7.0], [-5.039, 2.9, 7.0], [-3.779, 0.725, 7.0], [-7.559, 2.9, 7.0], [-6.299, 0.725, 7.0], [-10.078, 2.9, 7.0], [-8.818, 0.725, 7.0], [-12.598, 2.9, 7.0], [-11.338, 0.725, 7.0], [-15.117, 2.9, 7.0], [-13.858, 0.725, 7.0], [-17.637, 2.9, 7.0], [-16.377, 0.725, 7.0], [-20.157, 2.9, 7.0], [-18.897, 0.725, 7.0], [-22.676, 2.9, 7.0], [-21.416, 0.725, 7.0], [-25.196, 2.9, 7.0], [-23.936, 0.725, 7.0]]}, "structure_after_dft": {"cell_A": [[0.0, 4.351, 0.0], [-27.715, 0.0, 0.0], [0.0, 0.0, 27.625]], "symbols": ["Sn", "Sn", "S", "S", "Sn", "Sn", "S", "S", "Sn", "Sn", "S", "S", "Sn", "Sn", "S", "S", "Sn", "Sn", "S", "S", "Sn", "Sn", "S", "S", "Sn", "Sn", "S", "S", "C", "C", "C", "C", "C", "C", "C", "C", "C", "C", "C", "C", "C", "C", "C", "C", "C", "C", "C", "C", "C", "C", "C", "C", "C", "C", "C", "C", "C", "C", "C", "C", "C", "C", "C", "C", "C", "C", "C", "C", "C", "C", "C", "C", "C", "C", "C", "C", "C", "C", "C", "C", "C", "C", "C", "C", "C", "C", "C", "C", "C", "C", "C", "C", "C", "C", "C", "C", "C", "C", "C", "C", "C", "C", "C", "C", "C", "C", "C", "C", "C", "C", "C", "C", "C", "C", "C", "C", "C", "C", "C", "C", "C", "C", "C", "C", "C", "C", "C", "C", "C", "C", "C", "C", "C", "C", "C", "C", "C", "C", "C", "C", "C", "C", "C", "C", "C", "C", "C", "C", "C", "C", "C", "C", "C", "C", "C", "C", "C", "C", "C", "C"], "positions_A": [[-31.113, 5.544, 17.562], [-29.137, 7.704, 20.463], [-31.12, 5.952, 20.097], [-29.14, 8.121, 17.92], [-27.168, 5.542, 17.551], [-25.18, 7.712, 20.444], [-27.158, 5.95, 20.088], [-25.18, 8.126, 17.896], [-23.191, 5.542, 17.551], [-21.223, 7.704, 20.463], [-23.202, 5.95, 20.087], [-21.219, 8.121, 17.92], [-19.247, 5.544, 17.562], [-17.26, 7.713, 20.452], [-19.24, 5.951, 20.097], [-17.26, 8.127, 17.905], [-15.275, 5.544, 17.552], [-13.307, 7.707, 20.473], [-15.284, 5.953, 20.089], [-13.301, 8.129, 17.93], [-11.322, 5.546, 17.576], [-9.337, 7.708, 20.473], [-11.322, 5.955, 20.111], [-9.342, 8.129, 17.931], [-7.368, 5.544, 17.552], [-5.384, 7.713, 20.453], [-7.36, 5.953, 20.089], [-5.384, 8.127, 17.906], [-1.245, 2.185, 14.105], [0.015, 0.009, 14.1], [-3.765, 2.186, 14.09], [-2.505, 0.009, 14.098], [-6.283, 2.185, 14.099], [-5.024, 0.01, 14.093], [-8.804, 2.185, 14.103], [-7.544, 0.009, 14.103], [-11.323, 2.185, 14.085], [-10.064, 0.009, 14.094], [-13.842, 2.185, 14.102], [-12.582, 0.009, 14.093], [-16.363, 2.185, 14.099], [-15.102, 0.009, 14.103], [-18.881, 2.186, 14.09], [-17.622, 0.01, 14.092], [-21.401, 2.185, 14.105], [-20.141, 0.009, 14.097], [-23.922, 2.186, 14.092], [-22.661, 0.009, 14.1], [-26.44, 2.186, 14.092], [-25.181, 0.01, 14.09], [0.015, 2.91, 14.101], [-26.44, 0.734, 14.092], [-2.505, 2.91, 14.098], [-1.245, 0.734, 14.104], [-5.024, 2.91, 14.094], [-3.765, 0.734, 14.09], [-7.544, 2.909, 14.104], [-6.283, 0.734, 14.098], [-10.064, 2.909, 14.094], [-8.804, 0.734, 14.102], [-12.582, 2.909, 14.094], [-11.323, 0.733, 14.087], [-15.102, 2.909, 14.104], [-13.842, 0.734, 14.102], [-17.622, 2.91, 14.094], [-16.363, 0.734, 14.098], [-20.141, 2.91, 14.098], [-18.881, 0.734, 14.09], [-22.661, 2.91, 14.1], [-21.401, 0.734, 14.104], [-25.181, 2.91, 14.091], [-23.922, 0.734, 14.092], [-1.26, 2.175, 10.736], [0.0, 0.0, 10.736], [-3.779, 2.175, 10.736], [-2.52, 0.0, 10.736], [-6.299, 2.175, 10.736], [-5.039, 0.0, 10.736], [-8.818, 2.175, 10.736], [-7.559, 0.0, 10.736], [-11.338, 2.175, 10.736], [-10.078, 0.0, 10.736], [-13.858, 2.175, 10.736], [-12.598, 0.0, 10.736], [-16.377, 2.175, 10.736], [-15.117, 0.0, 10.736], [-18.897, 2.175, 10.736], [-17.637, 0.0, 10.736], [-21.416, 2.175, 10.736], [-20.157, 0.0, 10.736], [-23.936, 2.175, 10.736], [-22.676, 0.0, 10.736], [-26.456, 2.175, 10.736], [-25.196, 0.0, 10.736], [-27.715, 1.45, 10.736], [-26.456, 3.626, 10.736], [-2.52, 1.45, 10.736], [-1.26, 3.626, 10.736], [-5.039, 1.45, 10.736], [-3.779, 3.626, 10.736], [-7.559, 1.45, 10.736], [-6.299, 3.626, 10.736], [-10.078, 1.45, 10.736], [-8.818, 3.626, 10.736], [-12.598, 1.45, 10.736], [-11.338, 3.626, 10.736], [-15.117, 1.45, 10.736], [-13.858, 3.626, 10.736], [-17.637, 1.45, 10.736], [-16.377, 3.626, 10.736], [-20.157, 1.45, 10.736], [-18.897, 3.626, 10.736], [-22.676, 1.45, 10.736], [-21.416, 3.626, 10.736], [-25.196, 1.45, 10.736], [-23.936, 3.626, 10.736], [-1.26, 2.175, 7.366], [0.0, 0.0, 7.366], [-3.779, 2.175, 7.366], [-2.52, 0.0, 7.366], [-6.299, 2.175, 7.366], [-5.039, 0.0, 7.366], [-8.818, 2.175, 7.366], [-7.559, 0.0, 7.366], [-11.338, 2.175, 7.366], [-10.078, 0.0, 7.366], [-13.858, 2.175, 7.366], [-12.598, 0.0, 7.366], [-16.377, 2.175, 7.366], [-15.117, 0.0, 7.366], [-18.897, 2.175, 7.366], [-17.637, 0.0, 7.366], [-21.416, 2.175, 7.366], [-20.157, 0.0, 7.366], [-23.936, 2.175, 7.366], [-22.676, 0.0, 7.366], [-26.456, 2.175, 7.366], [-25.196, 0.0, 7.366], [0.0, 2.9, 7.366], [-26.456, 0.725, 7.366], [-2.52, 2.9, 7.366], [-1.26, 0.725, 7.366], [-5.039, 2.9, 7.366], [-3.779, 0.725, 7.366], [-7.559, 2.9, 7.366], [-6.299, 0.725, 7.366], [-10.078, 2.9, 7.366], [-8.818, 0.725, 7.366], [-12.598, 2.9, 7.366], [-11.338, 0.725, 7.366], [-15.117, 2.9, 7.366], [-13.858, 0.725, 7.366], [-17.637, 2.9, 7.366], [-16.377, 0.725, 7.366], [-20.157, 2.9, 7.366], [-18.897, 0.725, 7.366], [-22.676, 2.9, 7.366], [-21.416, 0.725, 7.366], [-25.196, 2.9, 7.366], [-23.936, 0.725, 7.366]]}}], "run_times": ["starting structure from the learned potential PET-MAD (160 atoms): 160 s on 16 vCPUs (AMD EPYC).", "r²SCAN+rVV10 relaxation in our DFT code (160 atoms): 714 s on 60 vCPUs (AMD EPYC).", "r²SCAN+rVV10 single point in our DFT code (160 atoms): 160 s on 60 vCPUs (AMD EPYC).", "r²SCAN+rVV10 single points on the whole and its two parts in our DFT code (160 atoms): 242 s on 60 vCPUs (AMD EPYC)."]}